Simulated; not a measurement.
{"series": "Guests in place of Al at the Σ9 (221)[1-10] symmetric tilt boundary of RuAl (CsCl type)", "what_changes": "the guest", "about": "These values are gathered from the members' own records, and the series may have further members that aren't given here. A pair of members is compared in the methods that have both. The methods disagree on it if two put it in opposite orders, each by more than any stated margin, and it's otherwise too close to tell if one is within that margin. Signs are counted likewise. A percentage is null where the mean size is within the margin. Agreement between methods doesn't show that they're right.", "quantities": [{"quantity": "segregation energy, in eV: the guest's lowest form at the boundary less its lowest in the bulk, so negative where it's bound", "methods_and_checks": [{"for": ["Si in place of Al", "P in place of Al", "S in place of Al", "Cl in place of Al", "Ti in place of Al", "Ni in place of Al", "Cu in place of Al", "Ru in place of Al", "W in place of Al"], "about": "r²SCAN relaxations, from a learned potential's search, with the other methods as single points on those structures, scaled to their own lattices. They're at 0 K, with one guest in a small periodic cell. A guest is kept to its named sort of site, in the bulk too, though it may prefer another. In our tests on 6 cases in conducting compounds, twice the area moved the lowest segregation energy by 0.03 eV on average (3% of the mean size, and at most 0.05 eV), and the change in the work of separation by 0.02 eV on average (2% of the mean size, and at most 0.03 eV). Harder searches on other potentials found a form over 0.05 eV lower, in the bulk or at the boundary, in 1 of 20 random cases, and on the faces in 1 of 20. The wider cells were of NiAl, RuAl and TiN, the searches were in those, ZrN and TaN, and neither had a silicide or an antisite. Too few measurements could be compared to pass or fail our segregation energies in conducting compounds. Against the only one, a loosely measured free energy in NiAl, r²SCAN bound the guest too strongly, by 438% of the measured size."}, {"for": ["Mn in place of Al", "Co in place of Al"], "about": "r²SCAN relaxations, from a learned potential's search, with the other methods as single points on those structures, scaled to their own lattices. They're at 0 K, with one guest in a small periodic cell. A guest is kept to its named sort of site, in the bulk too, though it may prefer another. In our tests on 6 cases in conducting compounds, twice the area moved the lowest segregation energy by 0.03 eV on average (3% of the mean size, and at most 0.05 eV), and the change in the work of separation by 0.02 eV on average (2% of the mean size, and at most 0.03 eV). Harder searches on other potentials found a form over 0.05 eV lower, in the bulk or at the boundary, in 1 of 20 random cases, and on the faces in 1 of 20. The wider cells were of NiAl, RuAl and TiN, the searches were in those, ZrN and TaN, and neither had a silicide or an antisite. Too few measurements could be compared to pass or fail our segregation energies in conducting compounds. Against the only one, a loosely measured free energy in NiAl, r²SCAN bound the guest too strongly, by 438% of the measured size."}], "members": [{"member": "Si in place of Al", "r²SCAN": -0.32, "PBEsol": -0.3, "RPBE": -0.32}, {"member": "P in place of Al", "r²SCAN": -0.63, "PBEsol": -0.59, "RPBE": -0.62}, {"member": "S in place of Al", "r²SCAN": -0.8, "PBEsol": -0.81, "RPBE": -0.82}, {"member": "Cl in place of Al", "r²SCAN": -1.19, "PBEsol": -0.87, "RPBE": -1.09}, {"member": "Ti in place of Al", "r²SCAN": 0.05, "PBEsol": 0.06, "RPBE": 0.05}, {"member": "Mn in place of Al", "r²SCAN": -0.03}, {"member": "Co in place of Al", "r²SCAN": -0.19, "PBEsol": -0.54, "RPBE": -0.44}, {"member": "Ni in place of Al", "r²SCAN": -0.2, "PBEsol": -0.27, "RPBE": -0.22}, {"member": "Cu in place of Al", "r²SCAN": -0.37, "PBEsol": -0.36, "RPBE": -0.39}, {"member": "Ru in place of Al", "r²SCAN": -0.22, "PBEsol": -0.55, "RPBE": -0.44}, {"member": "W in place of Al", "r²SCAN": 0.39, "PBEsol": 0.33, "RPBE": 0.32}], "agreement": {"margin": 0.05, "PBEsol against r²SCAN": {"on_each_member's_sign": {"agree": 9, "disagree": 0, "too_close_to_tell": 1}, "on_each_pair's_order": {"agree": 34, "disagree": 4, "too_close_to_tell": 7}, "mean_difference": -0.042, "mean_absolute_difference_as_percent_of_the_mean_size": 28.0, "mean_absolute_difference_in_changes_between_members_as_percent_of_their_mean_size": 40.5}, "RPBE against r²SCAN": {"on_each_member's_sign": {"agree": 9, "disagree": 0, "too_close_to_tell": 1}, "on_each_pair's_order": {"agree": 37, "disagree": 2, "too_close_to_tell": 6}, "mean_difference": -0.049, "mean_absolute_difference_as_percent_of_the_mean_size": 16.3, "mean_absolute_difference_in_changes_between_members_as_percent_of_their_mean_size": 22.5}}}, {"quantity": "change in the ideal work of separation, in eV for each guest, when the boundary is parted into two free faces, with the guest in its lowest form on or just under either face", "methods_and_checks": [{"for": ["Si in place of Al", "P in place of Al", "S in place of Al", "Cl in place of Al", "Ti in place of Al", "Cu in place of Al", "Ru in place of Al", "W in place of Al"], "about": "r²SCAN relaxations, from a learned potential's search, with the other methods as single points on those structures, scaled to their own lattices. They're at 0 K, with one guest in a small periodic cell. A guest is kept to its named sort of site, in the bulk too, though it may prefer another. In our tests on 6 cases in conducting compounds, twice the area moved the lowest segregation energy by 0.03 eV on average (3% of the mean size, and at most 0.05 eV), and the change in the work of separation by 0.02 eV on average (2% of the mean size, and at most 0.03 eV). Harder searches on other potentials found a form over 0.05 eV lower, in the bulk or at the boundary, in 1 of 20 random cases, and on the faces in 1 of 20. The wider cells were of NiAl, RuAl and TiN, the searches were in those, ZrN and TaN, and neither had a silicide or an antisite. Too few measurements could be compared to pass or fail our changes to cohesion in conducting compounds. r²SCAN had the right sign for 0 of 2 guests that mechanical tests find to strengthen NiAl's boundaries, or for 2 of 2 with the guest left where the cut finds it. No other compound was checked."}, {"for": ["Mn in place of Al", "Co in place of Al"], "about": "r²SCAN relaxations, from a learned potential's search, with the other methods as single points on those structures, scaled to their own lattices. They're at 0 K, with one guest in a small periodic cell. A guest is kept to its named sort of site, in the bulk too, though it may prefer another. In our tests on 6 cases in conducting compounds, twice the area moved the lowest segregation energy by 0.03 eV on average (3% of the mean size, and at most 0.05 eV), and the change in the work of separation by 0.02 eV on average (2% of the mean size, and at most 0.03 eV). Harder searches on other potentials found a form over 0.05 eV lower, in the bulk or at the boundary, in 1 of 20 random cases, and on the faces in 1 of 20. The wider cells were of NiAl, RuAl and TiN, the searches were in those, ZrN and TaN, and neither had a silicide or an antisite. Too few measurements could be compared to pass or fail our changes to cohesion in conducting compounds. r²SCAN had the right sign for 0 of 2 guests that mechanical tests find to strengthen NiAl's boundaries, or for 2 of 2 with the guest left where the cut finds it. No other compound was checked."}], "members": [{"member": "Si in place of Al", "note": "In r²SCAN, PBEsol and RPBE, on the faces, the cell without the guest is magnetic, and the guest can change its moments. So its faces are metastable, and the value of a guest that disturbs them is unsure by up to about 0.4 eV.", "r²SCAN": 0.17, "PBEsol": 0.06, "RPBE": 0.05}, {"member": "P in place of Al", "note": "In r²SCAN, PBEsol and RPBE, on the faces, the cell without the guest is magnetic, and the guest can change its moments. So its faces are metastable, and the value of a guest that disturbs them is unsure by up to about 0.4 eV.", "r²SCAN": -0.31, "PBEsol": -0.15, "RPBE": -0.35}, {"member": "S in place of Al", "note": "In r²SCAN, PBEsol and RPBE, on the faces, the cell without the guest is magnetic, and the guest can change its moments. So its faces are metastable, and the value of a guest that disturbs them is unsure by up to about 0.4 eV.", "r²SCAN": -1.52, "PBEsol": -1.29, "RPBE": -1.53}, {"member": "Cl in place of Al", "note": "In r²SCAN, PBEsol and RPBE, on the faces, the cell without the guest is magnetic, and the guest can change its moments. So its faces are metastable, and the value of a guest that disturbs them is unsure by up to about 0.4 eV.", "r²SCAN": -3.94, "PBEsol": -3.64, "RPBE": -3.97}, {"member": "Ti in place of Al", "note": "In r²SCAN, PBEsol and RPBE, on the faces, the cell without the guest is magnetic, and the guest can change its moments. So its faces are metastable, and the value of a guest that disturbs them is unsure by up to about 0.4 eV.", "r²SCAN": -0.06, "PBEsol": -0.07, "RPBE": -0.05}, {"member": "Mn in place of Al", "r²SCAN": 0.05}, {"member": "Co in place of Al", "r²SCAN": 0.09, "PBEsol": 0.33, "RPBE": 0.15}, {"member": "Cu in place of Al", "note": "In r²SCAN, PBEsol and RPBE, on the faces, the cell without the guest is magnetic, and the guest can change its moments. So its faces are metastable, and the value of a guest that disturbs them is unsure by up to about 0.4 eV.", "r²SCAN": -0.26, "PBEsol": -0.16, "RPBE": -0.36}, {"member": "Ru in place of Al", "note": "In r²SCAN, PBEsol and RPBE, on the faces, the cell without the guest is magnetic, and the guest can change its moments. So its faces are metastable, and the value of a guest that disturbs them is unsure by up to about 0.4 eV.", "r²SCAN": 0.15, "PBEsol": 0.36, "RPBE": 0.18}, {"member": "W in place of Al", "note": "In r²SCAN, PBEsol and RPBE, on the faces, the cell without the guest is magnetic, and the guest can change its moments. So its faces are metastable, and the value of a guest that disturbs them is unsure by up to about 0.4 eV.", "r²SCAN": -0.26, "PBEsol": -0.28, "RPBE": -0.23}], "agreement": {"margin": 0.05, "PBEsol against r²SCAN": {"on_each_member's_sign": {"agree": 9, "disagree": 0}, "on_each_pair's_order": {"agree": 30, "disagree": 1, "too_close_to_tell": 5}, "mean_difference": 0.122, "mean_absolute_difference_as_percent_of_the_mean_size": 20.4, "mean_absolute_difference_in_changes_between_members_as_percent_of_their_mean_size": 13.4}, "RPBE against r²SCAN": {"on_each_member's_sign": {"agree": 7, "disagree": 0, "too_close_to_tell": 2}, "on_each_pair's_order": {"agree": 30, "disagree": 1, "too_close_to_tell": 5}, "mean_difference": -0.0189, "mean_absolute_difference_as_percent_of_the_mean_size": 6.4, "mean_absolute_difference_in_changes_between_members_as_percent_of_their_mean_size": 5.7}}}]}